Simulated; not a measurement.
{"formula": "KAg2SbS4", "space_group": "I-42m", "property": "relaxed structure and ground state", "method": {"name": "RPBE", "program": "dft", "in_general": "The crystal is relaxed with density functional theory in a plane-wave PAW code, using RPBE, a GGA functional, with spin. DFT starts from a learned potential's guess (PET-MAD or PET-OMat) where that lies near the starting structure, and from the starting structure too where the guess goes far. A few collinear magnetic orders are tried wherever a moment survives, and the relaxation keeps the starting symmetry unless such an order lowers it. All this is at 0 K, for perfectly ordered crystals, without zero-point energy, spin–orbit coupling, a Hubbard U or long-range dispersion forces."}, "structure": {"cell": {"a": 6.864, "c": 9.661}, "sites": [["K", "2a", 0, 0, 0], ["Ag", "4d", 0, 0.5, 0.25], ["Sb", "2b", 0, 0, 0.5], ["S", "8i", 0.1992, 0.1992, 0.3537]], "relaxed_in": "RPBE", "starting_structure": "a measured one from the Crystallography Open Database", "before_relaxation": {"space_group": "I-42m", "cell": {"a": 6.886, "c": 8.438}, "sites": [["K", "2a", 0, 0, 0], ["Ag", "4d", 0, 0.5, 0.25], ["Sb", "2b", 0, 0, 0.5], ["S", "8i", 0.199, 0.199, 0.342]]}}, "values": {"volume_Å3_per_atom": 28.45, "density_g_per_cm3": 3.68, "formation_energy_eV_per_atom": -0.371, "band_gap_eV": 0.71, "least_direct_gap_eV": 1.16, "magnetic_order": "none"}, "measured": ["Measured at an unlisted temperature: a = 6.886 Å and c = 8.438 Å (Schimek et al., Journal of Solid State Chemistry, 1996; COD 1509659). The relaxed volume is 13.8% larger. In the measured cell, the relaxed fractional coordinates put every atom within 0.10 Å of its measured place."], "notes_on_the_results": {"notes": ["Relaxed KAg₂SbS₄: space group I-42m, 8 atoms in the primitive cell, 28.45 Å³ per atom, 3.68 g/cm³", "Neighbours: K has 8 S (4 at 3.24 and 4 at 3.93 Å) [distorted KS₈ triangular dodecahedron]. Ag has 4 S at 2.67 Å [AgS₄, with angles of 98 and 136°]. Sb has 4 S at 2.40 Å [SbS₄ tetrahedron]. S has 1 Sb at 2.40 Å, 2 Ag at 2.67 Å and 2 K at 3.24 and 3.93 Å.", "Formation energy: −0.371 eV per atom, from bcc K (space group Im-3m), fcc Ag (space group Fm-3m), rhombohedral Sb (space group R-3m) and orthorhombic S₈ (space group Fddd).", "Magnetism: no moments survive from a start with parallel spins.", "Band gap (RPBE): 0.71 eV, indirect, from the zone-boundary point k = (0.5, 0, 0.5) to Γ. The least direct gap is 1.16 eV, at Γ. Here k is in the reciprocal axes of the conventional cell."]}, "run_times": {"this_calculation": ["RPBE single point, 3 runs (8 atoms): from 12 s (75 k-points, spin-polarised) to 13 s (192 k-points) on 4 vCPUs (Intel Xeon), summing to 38 s.", "RPBE relaxation, 2 runs (8 atoms): 5 s (75 k-points, 2 steps) and 20 s (5×5×5 k-mesh, 7 steps) on 4 vCPUs.", "RPBE single point with band energies, 2 runs (8 atoms, 5×5×5 k-mesh): 14 s (bands at 8 k-points) and 19 s (bands at 59 k-points) on 4 vCPUs (Intel Xeon).", "Together these used 6.4 vCPU-minutes."]}}